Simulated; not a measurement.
{"formula": "Li3AmO4", "space_group": "I4/mmm", "property": "effective masses", "method": {"name": "r²SCAN without spin–orbit coupling or phonons, as the bare bands' conductivity masses, averaged over each edge's carriers at 300 K", "program": "The DFT code and BoltzTraP2 26.3.1"}, "notes": ["A carrier's mass is the harmonic mean over directions.", "The distance to the next band is the least at one k-point, among the states within 0.1 eV of the edge.", "The masses are averaged over magnetic domains.", "The moments are held in their order, which a real crystal may have lost at 300 K. Another order, even of nearly the same energy, can halve or double a heavy mass.", "Values are capped at 50 mₑ. A heavier mass is only rough, and the interpolation's noise can make it far too light.", "In reality an actinide's 5f bands are much changed by spin–orbit coupling and by correlation, which are left out, so the figures for any edge that is made of them are only a rough guide.", "The remaining notes are on the crystal's structure and ground state.", "Nearly all the compounds of Am from which the hull is built are copies of like elements' compounds, so a missing competing phase is likelier than usual.", "A partly filled 5f shell has several states in r²SCAN, and a calculation can end in one that is up to 0.1 eV per atom above the lowest, with another gap and another ranking of the magnetic orders. In our tests against measurement, r²SCAN bound trivalent americium too weakly, by about 0.8 eV for each Am atom, and tetravalent by 0.4. So it can make americium divalent where it really isn't.", "r²SCAN puts the filled 5f levels of americium too high and the empty ones too low, so the real gap may be much wider than r²SCAN's, as it was by 1.5 to 2 eV in our tests of three dioxides.", "With spin–orbit coupling a gap in r²SCAN is usually too narrow, so it needn't be nearer the real one than the gap without.", "r²SCAN can choose the wrong magnetic order, or give one to a crystal that really has none."], "caution": "Some of these results are doubtful; see the notes after them.", "structure": {"cell": {"a": 4.406, "c": 8.352}, "sites": [["Li", "2a", 0, 0, 0], ["Li", "4d", 0, 0.5, 0.25], ["Am", "2b", 0, 0, 0.5], ["O", "4c", 0, 0.5, 0], ["O", "4e", 0, 0, 0.2635]], "relaxed_in": "r²SCAN", "starting_structure": "a guess, made by putting other elements into another crystal's structure, with its cell estimated from like compounds, by learned potentials and a fit to DFT's volumes"}, "values": {"electron_mass_mₑ": 6.2, "electron_masses_by_direction_mₑ": {"in the ab plane": 4.2, "along c": "over 50"}, "electron_density_of_states_mass_mₑ": 27, "effective_density_of_conduction_states_at_300_K_per_cm3": 3.5e+21, "distance_to_the_next_conduction_band_of_its_spin_eV": 0.0, "hole_mass_mₑ": 8.7, "hole_masses_by_direction_mₑ": {"in the ab plane": 7.6, "along c": 12}, "hole_density_of_states_mass_mₑ": 14, "effective_density_of_valence_states_at_300_K_per_cm3": 1.3e+21, "distance_to_the_next_valence_band_of_its_spin_eV": 0.0}, "ground_state": {"method": "r²SCAN", "program": "dft", "energy_above_hull_meV_per_atom": 0, "magnetic_order": "antiferromagnetic"}, "notes_on_the_results": {"notes": ["Electrons: 4.19 mₑ in the ab plane and 350 along c, with a harmonic mean of 6.24. Their density-of-states mass, with all bands and valleys, is 26.7 mₑ. At the edge's own wavevector, the next band of its spin lies 0.04 eV higher. Among the states within 0.1 eV of the edge, that vertical distance falls to zero.", "HSE06 puts a band edge in another valley, so the masses may differ from these.", "The gap of these bands, 1.28 eV, is well under HSE06's, 3.08, so their edges may be other states than the real ones, or have other shapes.", "The magnetic cell is twice as large as the crystal's primitive cell. That folds the bands, so the next band can be the same one, brought from another wavevector.", "The remaining notes are on the crystal's structure and ground state.", "The ground state's moments on americium are the spins alone, without the orbital moments that spin–orbit coupling brings. The real moments on americium, and their order, may be quite different, or they may vanish."], "on_the_method": {"known_error": "We have no test on magnets or on bands as narrow as its electrons' and holes', whose masses depend strongly on the functional, and whose real carriers often hop as small polarons."}}, "run_times": {"this_property": ["r²SCAN single point with band energies, 5 runs (16 atoms, 216 k-points, spin-polarised): from 13 s (bands at 76 k-points) to 29 s (bands at 320 k-points) on 16 vCPUs, summing to 1.8 min.", "BoltzTraP2, band interpolation and Boltzmann transport (16 atoms, 10 bands, 584 irreducible k-points): 10 s on 4 vCPUs (Intel Xeon).", "Together these used 30 vCPU-minutes."]}}